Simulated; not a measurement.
{"formula": "LuS", "space_group": "Fm-3m", "property": "optical response and colour of a metal", "method": {"name": "r²SCAN", "program": "dft", "known_error": "In our tests on 21 metals, its reflectance near 633 nm missed the measured one by 4 percentage points in the median, but by 19 to 28 in copper, TiN and AuAl₂, and in an earlier test by 38 in VN."}, "notes": ["The spectrum is that of independent particles, without local fields or spin–orbit coupling. The free electrons' damping isn't calculated, but taken as 0.1 eV. The transitions between bands are smeared by 0.1 eV, and their lifetimes, which would smooth peaks and dips, are left out.", "A reflectance is a flat surface's at normal incidence, and the colour is that of its mirror reflection in daylight. They and ε are means over polarisations. The film is free-standing and has that mean ε, and the sunlight is AM1.5G. The sphere is far smaller than the wavelength, and a value for a range is a mean over photon energy.", "The lowest plasmon is taken as the first energy at which ε₁ rises through zero with an ε₂ under 2, or under 5 if that zero is sharp. The strongest peak of energy loss can lie far higher."], "structure": {"cell": {"a": 5.361}, "sites": [["Lu", "4a", 0, 0, 0], ["S", "4b", 0.5, 0.5, 0.5]], "relaxed_in": "r²SCAN", "starting_structure": "a measured one from the Crystallography Open Database"}, "values": {"unscreened_plasma_energy_of_free_electrons_eV": 7.4, "lowest_plasmon_eV": 3.22, "interband_onset_eV": null, "width_of_clear_window_above_plasmon_eV": 0.0, "reflectance_percent": {"450 nm": 46, "550 nm": 78, "633 nm": 87, "650 nm": 88}, "permittivity_at_633_nm": {"ε1": -9.1, "ε2": 2.2}, "interband_ε2": {"0.5 eV": 5.8, "0.75 eV": 2.5, "1 eV": 1.9, "1.25 eV": 1.8, "1.5 eV": 1.7, "2 eV": 1.4, "3 eV": 1.7, "5 eV": 3.2}, "plasmonic_quality_−ε1/ε2_at_633_nm": 4.2, "colour_CIELAB": {"L*": 91, "a*": -2, "b*": 27, "C*": 27}, "sunlight_absorbed_by_an_opaque_piece_percent": 19, "daylight_through_a_10_nm_film_percent": 72, "absorption_of_a_small_sphere_in_water_um2_per_um3": {"400 to 700 nm": 66, "700 to 1350 nm": 1.7}, "mean_interband_ε2_from_800_to_2500_nm": 2.3}, "ground_state": {"method": "r²SCAN", "program": "dft", "energy_above_hull_meV_per_atom": 0, "magnetic_order": "none"}, "notes_on_the_results": {"notes": ["With the transitions between bands, the lowest plasmon lies at 3.22 eV, where the mean ε₁ rises through zero and ε₂, with the free electrons' part, is 1.7.", "Up to 8 eV, the mean ε₂ of the transitions between bands has a local peak of 1.8 at 2.8 eV. It is already over 1 at 0.3 eV, the lowest energy that is looked at, so no onset is given. But it falls under 1 higher up. Counting only energies below 5 eV, it stays there longest from 3.76 eV, and that stretch ends at 3.98 eV. It is over 1 at the plasmon, so no clear window, in which it would stay under 1, opens there.", "Between 0.5 and 5 eV, a small sphere of it in water absorbs with its most prominent peak at 2.46 eV, where its cross-section for each volume is 137 μm² per μm³ and ε is −3.5 + 1.9i. The sphere's plasmon needs ε₁ near −3.5 and a small ε₂."]}, "run_times": {"this_property": ["r²SCAN single point with independent-particle optics (2 atoms, 12×12×12 k-mesh, 17 empty bands): 24 s on 4 vCPUs (AMD EPYC)."]}}